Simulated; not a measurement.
{"formula": "Cs2KTiF6", "space_group": "Immm", "property": "orbital make-up of the electronic states", "method": {"name": "r²SCAN+U (U = 1.4 eV on Ti), with Löwdin's projections of the states", "program": "our DFT code", "known_error": "In our tests on eleven compounds of Cr to Ni, VASP's U, which acts on other orbitals than our DFT code's, gave the d states 1 to 9 points more of the valence edge, in one made the lowest empty state another band's, and moved the d states' centre up by up to 0.4 eV and the anion's p down by up to 0.6 in the five where those were compared, while another choice of orbitals often changes a share by 10 to 60% of itself."}, "notes": ["Our DFT code projects the states on free atoms' orbitals, made orthogonal by Löwdin's method, and our own script averages over energy, so counts and shares are approximate.", "A shell's centre is the mean energy of the middle 80% of its filled states, over all its element's atoms, and its marks are the means around their 10% and 90% points. Its count includes its share of the bonds, so a formally empty shell has one too.", "What a shell has below the lowest energy that is counted, as in the 2s bands of N, O and F, is left out, so its count can be short.", "Energies are from the valence-band top, and states are counted down to −12 eV, or −17 for Cs 5p and K 3p. A shell may have gaps between its marks, so its centre is a mean and needn't be a level. Weight in a distant band can pull a mark far out, and the centre too.", "The U lowers the filled states of the shell that it acts on and raises the empty ones, so these figures depend on its size.", "The shares of the highest filled and the lowest empty state are means over any states that are degenerate with them. Those within 0.3 eV can differ, since a flatter band nearby can outweigh that state.", "The rest of the states lies in shells that aren't named, such as most elements' outer s, or in no orbital, as between the atoms. Most metals' empty p shells aren't projected on, so their neighbours' counts and shares take in part of that weight.", "The empty d shell of Cs isn't projected on, so the other atoms' shares take in part of that weight.", "These states are calculated without spin–orbit coupling, which would split Cs 5p.", "The remaining notes are on the crystal's structure and ground state.", "In our tests on five chlorides and bromides, the gap in r²SCAN with a U was up to 1.5 eV too narrow. We have tested no fluoride, whose gap may be several eV too narrow.", "r²SCAN+U can choose the wrong magnetic order, or give one to a crystal that really has none.", "A U can give moments to a compound with one d electron that really has none, as it does the metal SrVO₃, and VO₂, whose ions really pair.", "With a U, an order of the d orbitals can distort a crystal far more than it really does."], "caution": "The crystal's structure or ground state is in some doubt; see the notes after the results.", "values": {"filled_shells": {"Cs 5p": {"electrons_per_atom": 5.9, "centre_eV": -9.07, "lower_mark_eV": -9.3, "upper_mark_eV": -8.2}, "K 3p": {"electrons_per_atom": 6.0, "centre_eV": -13.86, "lower_mark_eV": -13.9, "upper_mark_eV": -13.8}, "Ti 3d": {"electrons_per_atom": 2.0, "centre_eV": -3.68, "lower_mark_eV": -6.6, "upper_mark_eV": 0.0}, "F 2p": {"electrons_per_atom": 5.7, "centre_eV": -5.52, "lower_mark_eV": -6.5, "upper_mark_eV": -4.8}}, "shares_within_0.3_eV_of_the_valence_band_top_percent": {"Ti 3d": 83, "F 2p": 15, "the rest": 2}, "shares_within_0.3_eV_of_the_conduction_band_bottom_percent": {"Ti 3d": 88, "F 2p": 9, "the rest": 3}, "shares_of_the_highest_filled_state_percent": {"Ti 3d": 83, "F 2p": 15, "the rest": 1}, "shares_of_the_lowest_empty_state_percent": {"Ti 3d": 86, "F 2p": 8, "the rest": 6}, "other_spins_edge_below_the_valence_band_top_eV": 4.63, "other_spins_edge_above_the_conduction_band_bottom_eV": 0.64, "top_and_bottom_have_opposite_spins": false}, "structure": {"cell": {"a": 6.371, "b": 6.472, "c": 9.158}, "sites": [["Cs", "4i", 0, 0, 0.2513], ["K", "2b", 0, 0.5, 0.5], ["Ti", "2d", 0.5, 0, 0.5], ["F", "4j", 0.5, 0, 0.2803], ["F", "8n", 0.2142, 0.2798, 0]], "relaxed_in": "r²SCAN+U (U = 1.4 eV on Ti)", "starting_structure": "a measured one from the Crystallography Open Database"}, "ground_state": {"method": "r²SCAN+U", "program": "our DFT code", "energy_above_hull_meV_per_atom": 0, "magnetic_order": "ferromagnetic", "kind_of_order_is_decided_in_this_method": false}, "notes_on_the_results": {"notes": ["The highest energy at which Cs 5p holds most of the states is −8.74 eV, and the next band begins 1.85 eV above that. The highest energy at which K 3p holds most of the states is −13.79 eV, and the next band begins 4.30 eV above that.", "The remaining notes are on the crystal's structure and ground state.", "The crystal's relaxation began in space group Fm-3m with 10 atoms in the primitive cell, and didn't keep that symmetry.", "The magnetic order is undecided, since the lowest states are too close to rank with confidence.", "The electrons with a U may settle in several states, and this is the lowest that a search found in this cell."]}, "run_times": {"this_property": ["Our DFT code, r²SCAN+U single point with density of states (10 atoms, 5×5×5 k-mesh, 11×11×11 k-mesh for the density of states, spin-polarised): 25 s on 16 vCPUs (AMD EPYC)."]}}